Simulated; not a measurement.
{"formula": "Ga2GeTe", "space_group": "I-42d", "property": "effective masses", "method": {"name": "r²SCAN+rVV10 without spin–orbit coupling or phonons, as the bare bands' conductivity masses, averaged over each edge's carriers at 300 K", "program": "The DFT code and BoltzTraP2 26.3.1", "known_error": "In our tests against HSE06 with spin–orbit coupling, r²SCAN's mean masses were 8% off for the electrons of 12 semiconductors and 13% off for the holes of nine, which were mostly too light."}, "notes": ["A carrier's mass is the harmonic mean over directions.", "The distance to the next band is the least at one k-point, among the states within 0.1 eV of the edge.", "Spin–orbit coupling on its heavy atoms can change the masses markedly.", "Spin–orbit coupling splits a degenerate valence top, and can make the holes' density-of-states mass lighter.", "The remaining notes are on the crystal's structure and ground state.", "Without spin–orbit coupling, a narrow gap in r²SCAN+rVV10 of a compound of Sb, Te, Hg or Tl can be too wide as well as too narrow.", "With spin–orbit coupling a gap in r²SCAN+rVV10 is usually too narrow, so it needn't be nearer the real one than the gap without."], "values": {"electron_mass_mₑ": 0.058, "electron_masses_by_direction_mₑ": {"in the ab plane": 0.055, "along c": 0.063}, "electron_density_of_states_mass_mₑ": 0.053, "effective_density_of_conduction_states_at_300_K_per_cm3": 3.1e+17, "conduction_bottom_at": "Γ", "distance_to_the_next_conduction_band_eV": 0.41, "hole_mass_mₑ": 0.31, "hole_masses_by_direction_mₑ": {"in the ab plane": 0.29, "along c": 0.36}, "hole_density_of_states_mass_mₑ": 0.84, "effective_density_of_valence_states_at_300_K_per_cm3": 1.9e+19, "valence_top_at": "Γ", "distance_to_the_next_valence_band_eV": 0.0}, "structure": {"cell": {"a": 5.934, "c": 11.883}, "sites": [["Ga", "8d", 0.2056, 0.25, 0.125], ["Ge", "4a", 0, 0, 0], ["Te", "4b", 0, 0, 0.5]], "relaxed_in": "r²SCAN+rVV10", "starting_structure": "a calculated one from the Alexandria database"}, "ground_state": {"method": "r²SCAN+rVV10", "program": "dft", "energy_above_hull_meV_per_atom": 0, "magnetic_order": "none"}, "notes_on_the_results": {"notes": ["Two bands meet at the valence top."]}, "run_times": {"this_property": ["r²SCAN+rVV10 single point with band energies, 2 runs (8 atoms, 147 k-points): 19 s (bands at 1 k-point) and 21 s (bands at 30 k-points) on 4 vCPUs (AMD EPYC).", "r²SCAN+rVV10 single point with band energies, 5 runs (8 atoms, 147 k-points): from 11 s (bands at 153 k-points) to 24 s (bands at 320 k-points) on 16 vCPUs (AMD EPYC), summing to 88 s.", "BoltzTraP2, band interpolation and Boltzmann transport (8 atoms, 5 bands, 655 irreducible k-points): 14 s on 4 vCPUs (AMD EPYC).", "Together these used 27 vCPU-minutes."]}}